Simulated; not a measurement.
{"formula": "Na4CuMo3O12", "space_group": "P-1", "property": "band gap", "method": {"name": "HSE06, without phonons or spin–orbit coupling", "program": "dft", "known_error": "In our tests on nine magnetic oxides of copper, HSE06's gap was always wider than the measured one, by 1.4 eV on average."}, "notes": ["Excitations within a partly filled d shell can absorb light far below this gap.", "Coordinates of k are in the reciprocal axes of the conventional cell.", "The remaining notes are on the crystal's structure and ground state.", "r²SCAN can choose the wrong magnetic order, or give one to a crystal that really has none."], "values": {"band_gap_eV": 3.98, "gap_type": "direct", "valence_top_at": "zone-boundary point k = (0.5, 0, −0.5)", "conduction_bottom_at": "zone-boundary point k = (0.5, 0, −0.5)", "least_direct_gap_eV": 3.98, "sizes_of_the_largest_moments_within_atomic_spheres_μB": {"Cu": 0.76}}, "structure": {"cell": {"a": 9.322, "b": 10.22, "c": 12.945, "alpha": 105.35, "beta": 93.04, "gamma": 106.39}, "sites": [["Na", "1a", 0, 0, 0], ["Na", "1g", 0, 0.5, 0.5], ["Na", "2i", -0.0029, 0.2465, 0.2576], ["Na", "2i", 0.124, 0.9112, 0.4672], ["Na", "2i", 0.2222, 0.0089, 0.2367], ["Na", "2i", 0.2277, 0.5163, 0.7387], ["Na", "2i", 0.4406, 0.9988, 0.8753], ["Na", "2i", 0.4788, 0.6391, 0.1057], ["Na", "2i", 0.5167, 0.1131, 0.6409], ["Cu", "2i", 0.1412, 0.4241, 0.9638], ["Cu", "2i", 0.4655, 0.5148, 0.3745], ["Mo", "2i", 0.1665, 0.1428, 0.7558], ["Mo", "2i", 0.1677, 0.6242, 0.2428], ["Mo", "2i", 0.1919, 0.7515, 0.9852], ["Mo", "2i", 0.2306, 0.2859, 0.476], ["Mo", "2i", 0.3813, 0.2785, 0.1183], ["Mo", "2i", 0.3891, 0.7709, 0.5965], ["O", "2i", -0.0014, 0.7324, 0.0036], ["O", "2i", 0.039, 0.2706, 0.4787], ["O", "2i", 0.0457, 0.0177, 0.8082], ["O", "2i", 0.042, 0.5064, 0.2988], ["O", "2i", 0.1114, 0.0922, 0.6163], ["O", "2i", 0.1222, 0.563, 0.0972], ["O", "2i", 0.1583, 0.3195, 0.8192], ["O", "2i", 0.1616, 0.7984, 0.2947], ["O", "2i", 0.2032, 0.1817, 0.1408], ["O", "2i", 0.2127, 0.847, 0.8905], ["O", "2i", 0.2185, 0.6757, 0.6302], ["O", "2i", 0.2466, 0.5938, 0.9265], ["O", "2i", 0.2456, 0.1158, 0.4192], ["O", "2i", 0.2719, 0.3893, 0.3827], ["O", "2i", 0.3096, 0.8559, 0.106], ["O", "2i", 0.326, 0.373, 0.6132], ["O", "2i", 0.3556, 0.1416, 0.7807], ["O", "2i", 0.355, 0.8777, 0.5167], ["O", "2i", 0.3575, 0.6312, 0.2744], ["O", "2i", 0.3615, 0.3902, 0.037], ["O", "2i", 0.4668, 0.1569, 0.0473], ["O", "2i", 0.4748, 0.6459, 0.5189], ["O", "2i", 0.4922, 0.1077, 0.2875], ["O", "2i", 0.4984, 0.3867, 0.2436]], "relaxed_in": "r²SCAN", "starting_structure": "a measured one from the Crystallography Open Database"}, "ground_state": {"method": "r²SCAN", "program": "dft", "energy_above_hull_meV_per_atom": 15, "band_gap_eV": 1.57, "magnetic_order": "antiferromagnetic"}, "notes_on_the_results": {"notes": ["The conduction bands are as low at the zone-boundary point k = (0.5, −0.5, 0.5), to within 0.01 eV."]}, "run_times": {"this_property": ["HSE06 single point with band energies (80 atoms, 6 k-points, bands at 2 k-points, spin-polarised): 3.0 min on 32 vCPUs (Intel Xeon)."]}}